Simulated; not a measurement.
{"formula": "Yb2SnTaO6", "space_group": "C2/m", "property": "relaxed structure and formation energy", "method": {"name": "r²SCAN", "program": "dft", "known_error": "On oxides and halides in our tests, it missed measured formation enthalpies by 0.07 eV per atom and volumes by 1% on average. Its competing phases and elements may have used any of our builds. Put on one zero, their energies agreed within 0.13 meV per atom in nine of ten, but about one magnetic run in fifty ended in another state."}, "notes": ["A learned potential took the relaxation's first steps, and DFT finished it. No distortion of lower symmetry was looked for, except any that an order of spins or orbitals brings, so the crystal may be unstable against one.", "The values with spin–orbit coupling rest on a further run, with no atom moved and the spins started along c. All the others leave it out.", "The hull is built from a list of measured and predicted phases of these elements, in the same method. Most of those were relaxed by a learned potential and then loosely by DFT, which in a few left the potential's cell as it was.", "In our tests the cohesive energies of 22 transition metals missed by 0.4 eV per atom on average, and a compound carries its elements' errors in proportion.", "The states at the Fermi level are averaged over about 0.1 eV.", "A label such as O1 counts that element's sites, in the structure's order.", "Our list of phases has no other structure of this formula, so none was compared.", "r²SCAN binds trivalent Yb too weakly, by about 0.6 eV for each Yb atom beyond its usual error, and divalent YbCl₂ by 0.4, in our tests against measurement. It also puts Yb's filled 4f levels too high, which narrows the gap of a compound of divalent Yb or closes it.", "r²SCAN can give a metal moments that are too large, or that the real one lacks, and can choose the wrong order."], "caution": "Some of these results are doubtful; see the notes after them.", "values": {"formation_energy_eV_per_atom": -2.813, "energy_above_hull_meV_per_atom": 230, "cohesive_energy_eV_per_atom": 6.04, "band_gap_eV": 0.0, "states_at_fermi_level_per_eV_per_atom": 1.07, "unenhanced_sommerfeld_coefficient_mJ_per_K2_per_mol_of_atoms": 2.51, "density_g_per_cm3": 8.6, "volume_Å3_per_atom": 14.33, "magnetic_order": "ferromagnetic", "kind_of_order_is_decided_in_this_method": false, "net_moment_μB_per_formula_unit": 1.0, "formation_energy_with_spin_orbit_eV_per_atom": -2.822, "band_gap_with_spin_orbit_eV": 0.0, "states_at_fermi_level_with_spin_orbit_per_eV_per_atom": 1.08, "dimensions_of_bonding": 3, "is_polar": false, "nearest_neighbours_Å": {"Ta–O": 1.98, "Yb–O": 2.19, "Sn–O": 2.34}, "neighbours": {"Yb": "5 O (1 at 2.19, 2 at 2.29 and 2 at 2.30 Å) [distorted YbO₅ square pyramid]", "Sn": "4 O at 2.34 Å [SnO₄ square, angles 77 to 103°]", "Ta": "6 O (2 at 1.98 and 4 at 2.00 Å) [TaO₆ octahedron, angles 86 to 94°]", "O1": "1 Ta at 1.98 Å and 1 Yb at 2.19 Å", "O2": "1 Ta at 2.00 Å, 2 Yb at 2.29 and 2.30 Å and 1 Sn at 2.34 Å"}, "shortest_distances_of_other_pairs_Å": {"Yb–Ta": 3.28, "Yb–Sn": 3.56, "Yb–Yb": 3.62, "Sn–Ta": 3.93}, "lowest_mixture_of_other_formulas": [{"formula": "YbTaO4", "space_group": "P2/c", "share_of_atoms": 0.6, "formation_energy_eV_per_atom": -3.363, "structure_is_from": "the Materials Project"}, {"formula": "Yb3SnO6", "space_group": "R-3", "share_of_atoms": 0.333, "formation_energy_eV_per_atom": -3.076, "structure_is_by_analogy": true}, {"formula": "Sn", "share_of_atoms": 0.067}], "energy_above_that_mixture_meV_per_atom": 230}, "structure": {"cell": {"a": 10.347, "b": 5.627, "c": 5.492, "beta": 116.36}, "sites": [["Yb", "4i", 0.2463, 0, 0.7037], ["Sn", "2a", 0, 0, 0], ["Ta", "2d", 0, 0.5, 0.5], ["O", "4i", 0.3256, 0, 0.1461], ["O", "8j", 0.0977, 0.2574, 0.3721]], "relaxed_in": "r²SCAN", "before_relaxation": {"source": "a calculated one from the Alexandria database", "space_group": "C2/m", "cell": {"a": 9.739, "b": 5.711, "c": 5.676, "beta": 123.92}, "sites": [["Yb", "4i", 0.2473, 0, 0.7155], ["Sn", "2a", 0, 0, 0], ["Ta", "2d", 0, 0.5, 0.5], ["O", "4i", 0.269, 0, 0.1415], ["O", "8j", 0.0736, 0.2571, 0.3389]]}}, "notes_on_the_results": {"notes": ["The crystal's relaxation moved far from the starting structure.", "Through its 5 O, Yb shares edges with 2 Yb, 1 Sn and 1 Ta, and corners with 2 Sn and 3 Ta. Through its 4 O, Sn shares edges with 2 Yb, and corners with 4 Yb and 4 Ta. Through its 6 O, Ta shares edges with 2 Yb, and corners with 6 Yb and 4 Sn.", "The formation energy is relative to fcc Yb, grey Sn, bcc Ta and O₂ molecules.", "The magnetic order is undecided, since the lowest states are too close to rank with confidence.", "With an open 4f shell on Yb, the crystal may really have a gap: in our tests r²SCAN left none in NaYbS₂, to which HSE06 gave 2.2 eV."]}, "run_times": {"relaxation_and_ground_state": ["The learned potential PET-MAD, first guess at the structure, which DFT may not use (10 atoms): 11 s on 4 vCPUs (AMD EPYC).", "r²SCAN single point, 11 runs (10 atoms): from 13 s (4×4×4 k-mesh, spin-polarised) to 45 s (140 k-points, spin-polarised, light settings) on 4 vCPUs (Intel Xeon), summing to 4.8 min.", "r²SCAN single point, 17 runs (spin-polarised): from 7 s (20 atoms, 60 k-points, light settings) to 51 s (20 atoms, 375 k-points) on 16 vCPUs, summing to 5.0 min.", "r²SCAN relaxation, 2 runs (10 atoms, spin-polarised): 20 s (300 k-points, 10 steps) and 24 s (280 k-points, 2 steps) on 16 vCPUs.", "r²SCAN single point with band energies, 2 runs (10 atoms, 750 k-points, spin-polarised): 38 s (bands at 17 k-points) and 42 s (bands at 398 k-points) on 16 vCPUs (Intel Xeon).", "r²SCAN single point with density of states (10 atoms, 150 k-points, 1,200-point k-mesh for the density of states, spin-polarised): 13 s on 16 vCPUs (Intel Xeon).", "r²SCAN+SOC single point with density of states (10 atoms, 150 k-points, 1,200-point k-mesh for the density of states): 34 s on 16 vCPUs (AMD EPYC).", "Together these used 2.4 vCPU-hours."]}}